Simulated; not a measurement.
{"formula": "V4WCr5", "space_group": "P4/mmm", "property": "magnetic ground state among collinear orders", "method": {"name": "r²SCAN", "program": "dft", "known_error": "On metals of V to Ni other than oxides and halides in our tests, it told rightly whether a magnet has a net moment or is an antiferromagnet in 82 of 96, made strong magnets' net moments 14% too large on average, and gave moments to 13 of 22 that have no magnetic order. Its competing phases and elements may have used any of our builds. Put on one zero, their energies agreed within 0.13 meV per atom in nine of ten, but about one magnetic run in fifty ended in another state."}, "notes": ["The moments are spins alone, and a site's is that within a sphere whose radius is about 0.4 of its atom's shortest bond.", "A label such as V1 counts that element's sites, in the structure's order.", "The values with spin–orbit coupling rest on a further run, with no atom moved and the spins started along c. All the others leave it out.", "r²SCAN puts the magnetic metals Cr, Fe and Co too low in energy beside many of their compounds, so one that has been made can seem unstable, most of all where that element is among its competing phases.", "Plain r²SCAN's moments in the antiferromagnetic metals that we tested were about right where the measured ones are large, but 1 to 2 μB too high where those are about 2 μB or less. Plain r²SCAN also gives moments, small or large, to many metals that have no magnetic order."], "caution": "Some of these results are doubtful; see the notes after them.", "values": {"magnetic_order": "antiferromagnetic", "kind_of_order_is_decided_in_this_method": false, "net_moment_μB_per_formula_unit": 0.0, "site_moments_μB": {"V1": [0.93, -0.93], "V2": [0.99, -0.99], "Cr1": [1.65, -1.65], "Cr2": [0.78, -0.78], "Cr3": [1.69, -1.69]}, "with_spin_orbit": {"sizes_of_spin_moments_μB": {"V": 0.96, "Cr": {"from": 0.78, "to": 1.69}}}, "without_it_on_the_same_k_points": {"sizes_of_spin_moments_μB": {"V": 0.96, "Cr": {"from": 0.79, "to": 1.7}}}, "list_of_orders": [{"order": "the ground state's order (spins opposed in all of the Cr3–V1 pairs at 2.55 Å, none of the Cr1–Cr3 pairs at 2.93 Å and all of the Cr2–Cr2 pairs at 3.03 Å)", "energy_meV_per_magnetic_atom": -1.0}, {"order": "Cr opposed to V (spins opposed in all of the Cr3–V1 pairs at 2.55 Å, none of the Cr1–Cr3 pairs at 2.93 Å and none of the Cr2–Cr2 pairs at 3.03 Å)", "energy_meV_per_magnetic_atom": 0}, {"order": "spins opposed in all of the Cr3–V1 pairs at 2.55 Å, half of the Cr1–Cr3 pairs at 2.93 Å and all of the Cr2–Cr2 pairs at 3.03 Å (1.0 μB on only 3/4 of the V)", "energy_meV_per_magnetic_atom": 7.8}]}, "structure": {"cell": {"a": 2.954, "c": 14.75}, "sites": [["V", "2g", 0, 0, 0.2015], ["V", "2g", 0, 0, 0.4012], ["W", "1a", 0, 0, 0], ["Cr", "1d", 0.5, 0.5, 0.5], ["Cr", "2h", 0.5, 0.5, 0.1034], ["Cr", "2h", 0.5, 0.5, 0.3008]], "relaxed_in": "r²SCAN", "starting_structure": "a calculated one from the Alexandria database"}, "ground_state": {"method": "r²SCAN", "program": "dft", "energy_above_hull_meV_per_atom": 63}, "notes_on_the_results": {"notes": ["By their coarse meshes of k-points, the list's energies can be several meV off.", "The magnetic order is undecided, since the lowest states are too close to rank with confidence. One of them has a net moment of 2.8 μB per formula unit, and the values are for another. Spins are opposed in all of the Cr2–V1 pairs at 2.54 Å and in all of the Cr1–V2 pairs at 2.55 Å. The spins form alternating (001) layers, 1.4 to 3.1 Å apart.", "This is the lowest state found from 85 collinear starts. The list's distances and energies, per V or Cr atom, are from rougher runs with fewer k-points, on the structure relaxed from parallel spins. With the two compared states relaxed and with the full k-points, this state lies 3.0 meV per V or Cr atom below the state that parallel spins led to. Some spins of a parallel start turned over by themselves, so there is no relaxed parallel state to compare with. The list leaves out the state without moments, which lies at +33."]}}